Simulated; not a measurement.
{"formula": "Ca4Nb2O9", "space_group": "P2_1/c", "property": "point defect", "of": {"defect": "O vacancy", "site": ["O", "4e", 0.1466, 0.6665, 0.6001]}, "method": {"name": "DD-RSH-CAM supercell at one k-point, with the atoms held where r²SCAN left them after a search in PBEsol, and corrected for its size", "program": "VASP 6.6.1, with our DFT code for the band gap and the permittivities, and pydefect 0.10.1 for the correction", "known_error": "Seven anion vacancies' levels were 0.2 eV from measured ones on average."}, "notes": ["The remaining notes are on the crystal's structure and ground state.", "A crystal with this formula and space group has been made, but this one began from another, predicted structure, and needn't have the same arrangement of atoms.", "In a wide-gap oxide of Ti, V, Nb, Ta, Mo or W, the gap in r²SCAN is typically 0 to 15% below the measured edge of absorption, by our tests."], "caution": "Some of these results are doubtful; see the notes after them.", "structure": {"cell": {"a": 7.925, "b": 5.793, "c": 18.387, "beta": 114.97}, "sites": [["Ca", "4e", 0.0777, 0.0687, 0.8338], ["Ca", "4e", 0.1596, 0.005, 0.6656], ["Ca", "4e", 0.2581, 0.5549, 0.0106], ["Ca", "4e", 0.4111, 0.0519, 0.1636], ["Nb", "2a", 0, 0, 0], ["Nb", "2b", 0.5, 0, 0], ["Nb", "4e", 0.3196, 0.517, 0.8308], ["O", "4e", 0.1066, 0.2122, 0.5549], ["O", "4e", 0.1531, 0.0483, 0.3804], ["O", "4e", 0.1466, 0.6665, 0.6001], ["O", "4e", 0.1834, 0.1751, 0.2421], ["O", "4e", 0.207, 0.7058, 0.2793], ["O", "4e", 0.2226, 0.5375, 0.4683], ["O", "4e", 0.4602, 0.1962, 0.9048], ["O", "4e", 0.4679, 0.0444, 0.6969], ["O", "4e", 0.4904, 0.7167, 0.9363]], "relaxed_in": "r²SCAN", "starting_structure": "a calculated one from the Materials Project"}, "values": {"host_band_gap_eV": 5.86, "stable_charges": [2, 1, 0], "further_charges_may_be_stable": true, "transition_levels": [{"charges": "+2/+1", "above_valence_band_eV": 4.74, "below_conduction_band_eV": 1.12}, {"charges": "+1/0", "above_valence_band_eV": null, "below_conduction_band_eV": null}]}, "ground_state": {"method": "r²SCAN", "program": "our DFT code", "energy_above_hull_meV_per_atom": 15, "magnetic_order": "none"}, "notes_on_the_results": {"notes": ["By its imaginary polar vibration the perfect crystal would distort at 0 K, and these numbers are for the undistorted form.", "Charges from +2 to 0 were calculated, in a supercell of 120 atoms whose images lie 9.8 Å apart. There, at one mean-value k-point, away from Γ, VASP relaxed seven defect structures with PBEsol, and then, with r²SCAN, the best at each charge that the defect held. A relaxation stops, often at its first step in the second functional, once it is predicted to gain under 4 meV more in the first or 8 meV in the second, and that gain is counted. One that runs out of steps may have up to 50 meV left. The size correction (after Kumagai and Oba) uses a static permittivity taken as 28 to over 200 by axis. In our DFT code's perturbation theory with r²SCAN a polar vibration is imaginary, at 110i cm⁻¹, so the crystal has no static permittivity of its own, and that vibration is taken as real and very soft. Of three sites it is on the one that is lowest at a charge of +2, by 0.37 and 0.65 eV in PBEsol. Its other charges were started only there, and on another site its levels may differ. Of the nine sites that O has, only three were calculated.", "VASP then ran DD-RSH-CAM on two of the defect's structures and on the perfect cell, with the atoms held. Those are the states that were stable in r²SCAN or might become so, and the hybrid hasn't tested any other charge. The valence-band top is the perfect cell's highest level, moved by r²SCAN's step from its k-point to the true top, and the gap of 5.9 eV is DD-RSH-CAM's by our DFT code. DD-RSH-CAM's share of exact exchange falls from 100% at short range to 24% at long range, which is the inverse of the crystal's electronic permittivity, and is half way between at 0.3 Å. Where a band edge is made of d levels whose shell isn't full, DD-RSH-CAM's gap can be far too wide: by 1 to 3 eV in the monoxides from MnO to NiO (Liu et al., 2020, J. Phys.: Condens. Matter 32, 015502). In our tests it is 0.7 eV too wide in TiO₂, whose shell is empty, and in LiCoO₂, whose cobalt has no moment, it is 6.5 eV where HSE06 gives 4.2.", "As the Fermi level rises through the gap, the defect's charge goes from +2 to +1, then 0. (+2/+1) lies 4.74 eV above the valence-band top and 1.12 eV below the conduction-band bottom. (+1/0) isn't settled: at a charge of 0, a further electron may well be held like the one before it, but this method can't show by how much. It isn't known whether the defect can turn negative.", "Counting from the valence-band top, the study from r²SCAN's energies, in HSE06's gap of 4.6 eV, has (+2/+1) at 3.79 eV; (+1/0) not settled. That puts (+2/+1) 0.81 eV below HSE06's conduction-band bottom. That study's energy at a charge of +1 isn't plain r²SCAN's, whose self-interaction tends to spread a carrier. The trapped electron's energy is taken from its orbital, as calculated in the same structure without that carrier.", "At a charge of +2, its nearest Nb (at first 1.96 Å away) moves about 0.15 Å outwards, and its 2 nearest Ca (at first 2.29 Å away) move by 0.1 to 0.3 Å outwards. At a charge of +1, with one unpaired electron and 73% of the atoms' spin on one Nb, its nearest Nb (at first 1.96 Å away) moves about 0.1 Å outwards, and its 2 nearest Ca (at first 2.29 Å away) move about 0.2 Å outwards.", "With self-interaction taken out, the study in r²SCAN traps an electron 0.81 eV from the conduction-band bottom, at a charge of +1. Methods can differ by half an eV or more on such a carrier, even on one structure.", "The remaining notes are on the crystal's structure and ground state.", "The crystal lies 15 meV per atom above another structure of this formula, one from the Materials Project in space group P2_1/c too but with its atoms arranged differently."]}, "run_times": {"this_property": ["Our DFT code, r²SCAN DFPT permittivity and Born charges with their ground state (60 atoms, 12 k-points, further k-points of its own for the field's response): 62 s on 16 vCPUs (Intel Xeon).", "Our DFT code, RPA@r²SCAN dielectric matrix at one q-point with its ground state (60 atoms, 2 k-points, 3,192 empty bands, 100 eV screening cutoff): 7.2 min on 16 vCPUs (Intel Xeon).", "Our DFT code, DD-RSH-CAM single point (60 atoms, 8 k-points): 2.4 min on 32 vCPUs (Intel Xeon).", "Our DFT code, DD-RSH-CAM's screened stand-in single point with band energies (60 atoms, 8 k-points, bands at 2 k-points): 8.1 min on 32 vCPUs (Intel Xeon).", "Our DFT code, r²SCAN single point (60 atoms, 12 k-points): 8 s on 16 vCPUs (AMD EPYC).", "Our DFT code, HSE06 single point with band energies (60 atoms, 8 k-points, bands at 2 k-points): 4.0 min on 32 vCPUs (Intel Xeon).", "Our DFT code, r²SCAN single point with band energies (60 atoms, 30 k-points, bands at 4 k-points): 12 s on 16 vCPUs (AMD EPYC).", "Our DFT code, r²SCAN DFPT Γ-point phonons, permittivity and Born charges with their ground state (60 atoms, 12 k-points, further k-points of its own for the field's response): 3.3 min on 16 vCPUs (AMD EPYC).", "pydefect, finite-size charge corrections, 11 runs: 3 to 13 s each on 4 vCPUs, summing to 50 s.", "Its runs, timed or not, include those on the perfect crystal, and the semilocal search for the defect's structures."]}}